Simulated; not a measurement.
{"material": "amorphous Ti₂Y₂O₇ on Ge₇Sn", "family": "amorphous insulators on silicon, germanium and other cubic channels", "design": {"channel": "Ge7Sn", "host": "Y", "guest": "Ti", "share": 0.5, "nitrogen": 0}, "what": "one periodic stack of amorphous Ti₂Y₂O₇ and Ge₇Sn(001), with two interfaces", "formula": "Sn12Ti24Y24Ge76O100", "method": "A stack is periodic, with two abrupt interfaces on Ge₇Sn(001), and has no native oxide, interlayer, hydrogen or fixed charge. The insulator has just enough extra anions to take the electrons of the faces' cut bonds. The channel is an unstrained, ordered cell of eight atoms, and not a random alloy. The insulator was melted and quenched between the faces by the learned potential PET-MAD, with every mass set to 25 u, under restraints that keep the channel whole, its back bonds free of anions, the anions apart and the film unpolarised. Then r²SCAN relaxed it for up to about eight steps at one k-point, with the channel's inner planes held, and lined up the two sides by the potentials at their atoms. The insulator's edges are medians over 6 cells of the glass alone, which PET-MAD quenched and r²SCAN relaxed. They are from PBE0 with 1/ε∞ of exact exchange, in one snapshot of PET-MAD's zero-point and 300 K vibrations. The channel's edges are HSE06's at r²SCAN's lattice, with the valence edge raised as spin–orbit coupling raises r²SCAN's. The code is our DFT code, but for the channel's lattice and spin–orbit shift and the glass's ε∞, which are VASP's.", "check_against_measurements": {"summary": "This method failed its check, against internal photoemission from one group on 12 channels and photoemission from seven groups on silicon. Between channels, a change in the insulator's conduction edge over the channel's valence edge was 0.68 eV off (root mean square), where 0.5 was allowed and predicting no change gives 0.70. A change of insulator was 0.69 eV off for electrons, against 0.64, and 0.87 for holes, against 0.92. Without silica, both were about twice as far off as predicting no change. Against internal photoemission, the conduction edges of insulators other than silica lay 0.5 eV too low on silicon, on average, and 0.5 eV too high on germanium. Barriers for holes were 0.7 eV too high on average, and Al₂O₃'s and HfO₂'s on silicon 0.9 to 2.3 eV too high. Nine of the alloy channels weren't compared, SiGe among them. The channel's gap, which the barrier for electrons subtracts, is unchecked, as are the density, the permittivity and the bonds.", "properties": {}}, "caveats": ["The potential feels no long-range field, and it sets where the ions near the interface end up, and so the interface's dipole. Melting eight pairs again in r²SCAN moved their mean barriers by up to 0.7 eV, and the standard errors leave that out.", "A stack has a gap if r²SCAN gives it over 0.3 eV at its one k-point. The others are averaged in, and the mean is unsound if they are the majority.", "By our own rule, a cell is partly crystallised if its cations' strongest Bragg peak is over half a perfect crystal's. Glassy ones have 0.15 to 0.4 of it, and some lie between.", "The hybrid's gaps of these glasses can miss those of real films by about 2 eV either way. Silica's is 9.9 eV against a measured 8.9 (Afanas'ev and Stesmans, 2000)."], "caution": "Some of these results are doubtful; see the notes after them.", "this_stack": {"electron_barrier_ev": 1.996, "hole_barrier_ev": 3.206, "r2scan_gap_at_one_k_point_ev": 0.336}, "mean_of_all_stacks": {"electron_barrier_ev": 2.305, "hole_barrier_ev": 2.897, "percent_with_a_gap": 90.0}, "partly_crystallised": false, "strongest_bragg_peak_of_the_cations": 0.194, "mean_atom_of_the_channel_faces": {"bonds_to_insulator_anions": 2.188, "bonds_to_insulator_cations": 0.062, "bonds_along_the_face": 0.0, "share_with_under_four_bonds": 0.062}, "largest_force_left_ev_angstrom": 0.059, "quench_ps": 14.1, "structure_from_learned_potential": {"lattice_angstrom": [[11.592, 0.0, 0.0], [0.0, 11.592, 0.0], [0.0, 0.0, 31.677]], "sites_fractional": [["Ge", 0.0212, 0.9811, 0.4476], ["Ge", 0.2512, 0.2548, 0.4735], ["Ge", 0.9921, 0.4391, 0.4769], ["Ge", 0.2999, 0.7624, 0.4948], ["Ge", 0.4825, 0.9997, 0.4681], ["Ge", 0.7621, 0.28, 0.4681], ["Ge", 0.4632, 0.4591, 0.4636], ["Ge", 0.7344, 0.7822, 0.4603], ["Ge", 0.1216, 0.3661, 0.418], ["Sn", 0.3588, 0.1275, 0.4159], ["Ge", 0.1491, 0.8452, 0.4112], ["Sn", 0.356, 0.6372, 0.4225], ["Ge", 0.6133, 0.3679, 0.4159], ["Sn", 0.8746, 0.1314, 0.4163], ["Ge", 0.6155, 0.8982, 0.4133], ["Sn", 0.8871, 0.6257, 0.4225], ["Ge", 0.0044, 0.254, 0.3667], ["Ge", 0.2415, 0.9926, 0.3656], ["Ge", 0.0004, 0.751, 0.3662], ["Ge", 0.2401, 0.4978, 0.3705], ["Ge", 0.4995, 0.246, 0.3674], ["Ge", 0.7471, 0.0032, 0.3664], ["Ge", 0.4997, 0.7563, 0.3702], ["Ge", 0.7462, 0.5015, 0.3709], ["Ge", 0.125, 0.125, 0.3217], ["Ge", 0.375, 0.375, 0.3217], ["Ge", 0.125, 0.625, 0.3217], ["Ge", 0.375, 0.875, 0.3217], ["Ge", 0.625, 0.125, 0.3217], ["Ge", 0.875, 0.375, 0.3217], ["Ge", 0.625, 0.625, 0.3217], ["Ge", 0.875, 0.875, 0.3217], ["Ge", 0.0041, 0.9959, 0.2775], ["Ge", 0.2459, 0.2541, 0.2775], ["Ge", 0.0041, 0.4959, 0.2775], ["Ge", 0.2459, 0.7541, 0.2775], ["Ge", 0.5041, 0.9959, 0.2775], ["Ge", 0.7459, 0.2541, 0.2775], ["Ge", 0.5041, 0.4959, 0.2775], ["Ge", 0.7459, 0.7541, 0.2775], ["Ge", 0.125, 0.375, 0.2302], ["Sn", 0.375, 0.125, 0.2302], ["Ge", 0.125, 0.875, 0.2302], ["Sn", 0.375, 0.625, 0.2302], ["Ge", 0.625, 0.375, 0.2302], ["Sn", 0.875, 0.125, 0.2302], ["Ge", 0.625, 0.875, 0.2302], ["Sn", 0.875, 0.625, 0.2302], ["Ge", 0.0041, 0.2541, 0.183], ["Ge", 0.2459, 0.9959, 0.183], ["Ge", 0.0041, 0.7541, 0.183], ["Ge", 0.2459, 0.4959, 0.183], ["Ge", 0.5041, 0.2541, 0.183], ["Ge", 0.7459, 0.9959, 0.183], ["Ge", 0.5041, 0.7541, 0.183], ["Ge", 0.7459, 0.4959, 0.183], ["Ge", 0.125, 0.125, 0.1387], ["Ge", 0.375, 0.375, 0.1387], ["Ge", 0.125, 0.625, 0.1387], ["Ge", 0.375, 0.875, 0.1387], ["Ge", 0.625, 0.125, 0.1387], ["Ge", 0.875, 0.375, 0.1387], ["Ge", 0.625, 0.625, 0.1387], ["Ge", 0.875, 0.875, 0.1387], ["Ge", 0.0055, 0.9957, 0.0924], ["Ge", 0.2487, 0.2512, 0.093], ["Ge", 0.0023, 0.4937, 0.0926], ["Ge", 0.2484, 0.7531, 0.0916], ["Ge", 0.5019, 0.9987, 0.0951], ["Ge", 0.7484, 0.2594, 0.0913], ["Ge", 0.5014, 0.4996, 0.0915], ["Ge", 0.7548, 0.7463, 0.0958], ["Ge", 0.1256, 0.3705, 0.0465], ["Sn", 0.3727, 0.1181, 0.0433], ["Ge", 0.1243, 0.8711, 0.0432], ["Sn", 0.3701, 0.6227, 0.0405], ["Ge", 0.6328, 0.3904, 0.043], ["Sn", 0.886, 0.1329, 0.0437], ["Ge", 0.6348, 0.8764, 0.0557], ["Sn", 0.8895, 0.6349, 0.0427], ["Ge", 0.0477, 0.2253, 0.9946], ["Ge", 0.234, 0.9952, 0.9916], ["Ge", 0.0348, 0.7353, 0.9891], ["Ge", 0.2169, 0.5035, 0.9949], ["Ge", 0.5353, 0.2326, 0.0036], ["Ge", 0.7727, 0.9692, 0.0083], ["Ge", 0.5192, 0.7674, 0.006], ["Ge", 0.7307, 0.5416, 0.9943], ["O", 0.1943, 0.5803, 0.8534], ["Y", 0.2044, 0.2472, 0.9067], ["O", 0.0298, 0.5251, 0.6946], ["Y", 0.2183, 0.5699, 0.7313], ["O", 0.0251, 0.0075, 0.4998], ["O", 0.1873, 0.818, 0.5265], ["O", 0.4143, 0.011, 0.8952], ["O", 0.8779, 0.5317, 0.8012], ["O", 0.8387, 0.3885, 0.7123], ["O", 0.978, 0.2524, 0.6748], ["O", 0.0773, 0.6251, 0.7814], ["Ti", 0.5425, 0.3214, 0.8987], ["Y", 0.154, 0.4746, 0.6298], ["O", 0.1735, 0.3689, 0.6923], ["O", 0.0468, 0.5554, 0.5042], ["O", 0.6675, 0.5912, 0.8509], ["O", 0.3456, 0.1391, 0.8197], ["O", 0.5118, 0.2286, 0.9462], ["O", 0.7609, 0.0149, 0.7983], ["O", 0.4259, 0.8641, 0.4896], ["Ti", 0.8882, 0.0075, 0.6111], ["Y", 0.6865, 0.2788, 0.5901], ["Y", 0.8358, 0.9781, 0.738], ["Y", 0.3733, 0.3274, 0.8131], ["O", 0.769, 0.2223, 0.5221], ["O", 0.9298, 0.9618, 0.8949], ["O", 0.1767, 0.3257, 0.8418], ["O", 0.4048, 0.992, 0.7207], ["Y", 0.116, 0.9245, 0.8882], ["Ti", 0.8609, 0.8705, 0.9302], ["O", 0.5248, 0.8074, 0.8775], ["O", 0.3973, 0.6863, 0.5329], ["Ti", 0.0623, 0.8861, 0.6665], ["O", 0.4231, 0.3501, 0.6732], ["O", 0.3002, 0.1746, 0.6621], ["O", 0.8618, 0.6695, 0.5423], ["Y", 0.8474, 0.6377, 0.8626], ["Y", 0.6707, 0.8794, 0.8322], ["Y", 0.6489, 0.685, 0.7106], ["Y", 0.3378, 0.5166, 0.8956], ["O", 0.5996, 0.5273, 0.6744], ["O", 0.3441, 0.3768, 0.4911], ["O", 0.9862, 0.5541, 0.6113], ["O", 0.5155, 0.0009, 0.6353], ["O", 0.7924, 0.1314, 0.6231], ["O", 0.4437, 0.7013, 0.7118], ["O", 0.9594, 0.5009, 0.8806], ["Y", 0.056, 0.6718, 0.5562], ["Y", 0.5795, 0.3631, 0.71], ["Ti", 0.3835, 0.2619, 0.6268], ["Y", 0.367, 0.5015, 0.5567], ["O", 0.985, 0.1041, 0.5769], ["Y", 0.0564, 0.4647, 0.8243], ["O", 0.0859, 0.834, 0.8202], ["O", 0.1359, 0.1016, 0.872], ["O", 0.2494, 0.4248, 0.9486], ["O", 0.4011, 0.6768, 0.925], ["Ti", 0.6267, 0.5845, 0.6209], ["O", 0.2877, 0.7043, 0.7786], ["O", 0.1605, 0.129, 0.9728], ["Ti", 0.5688, 0.5884, 0.807], ["Y", 0.5706, 0.0321, 0.9382], ["O", 0.3115, 0.4199, 0.7539], ["O", 0.2568, 0.9563, 0.7816], ["O", 0.878, 0.3259, 0.5853], ["O", 0.9303, 0.9803, 0.6661], ["O", 0.6715, 0.4677, 0.5851], ["O", 0.7668, 0.5168, 0.941], ["O", 0.0276, 0.3432, 0.7675], ["O", 0.464, 0.5801, 0.6094], ["O", 0.7251, 0.3256, 0.7842], ["O", 0.0117, 0.7427, 0.6545], ["Ti", 0.5356, 0.7654, 0.5328], ["O", 0.7436, 0.9751, 0.9523], ["Ti", 0.4754, 0.0736, 0.8469], ["O", 0.5058, 0.2053, 0.5925], ["O", 0.8343, 0.6344, 0.7271], ["O", 0.7602, 0.7754, 0.8992], ["O", 0.5352, 0.4807, 0.5126], ["O", 0.5378, 0.2362, 0.8429], ["Ti", 0.6278, 0.8943, 0.6456], ["O", 0.2053, 0.573, 0.5753], ["O", 0.2181, 0.1641, 0.5148], ["O", 0.2267, 0.1794, 0.7463], ["Ti", 0.3998, 0.6779, 0.6549], ["O", 0.6899, 0.8821, 0.6994], ["O", 0.1372, 0.949, 0.6234], ["O", 0.4928, 0.8625, 0.9621], ["O", 0.3359, 0.8022, 0.6376], ["O", 0.1712, 0.9066, 0.7073], ["O", 0.8267, 0.4236, 0.4817], ["O", 0.4439, 0.5164, 0.8278], ["O", 0.7738, 0.6448, 0.6441], ["Ti", 0.1966, 0.7151, 0.8242], ["O", 0.5716, 0.7477, 0.6463], ["O", 0.7009, 0.2921, 0.895], ["Y", 0.596, 0.6516, 0.914], ["Ti", 0.7897, 0.4492, 0.7637], ["Y", 0.7164, 0.5499, 0.524], ["Ti", 0.9273, 0.6943, 0.7677], ["Y", 0.7364, 0.1853, 0.8332], ["O", 0.9762, 0.8277, 0.7396], ["O", 0.622, 0.6945, 0.4852], ["O", 0.6344, 0.5177, 0.7588], ["O", 0.5112, 0.0754, 0.5155], ["O", 0.6317, 0.0434, 0.8709], ["O", 0.6499, 0.6952, 0.5669], ["O", 0.8355, 0.7599, 0.8079], ["O", 0.2715, 0.8051, 0.8672], ["Y", 0.8754, 0.3567, 0.9075], ["Ti", 0.8186, 0.2287, 0.6742], ["O", 0.017, 0.0389, 0.7703], ["O", 0.2469, 0.9154, 0.9442], ["O", 0.3721, 0.3263, 0.8849], ["O", 0.5351, 0.8917, 0.5643], ["O", 0.2686, 0.5865, 0.667], ["Y", 0.4152, 0.8361, 0.7609], ["Ti", 0.9248, 0.2334, 0.5473], ["O", 0.9407, 0.8713, 0.5749], ["O", 0.3306, 0.0358, 0.5831], ["O", 0.7809, 0.145, 0.7167], ["O", 0.8806, 0.8619, 0.9933], ["O", 0.6176, 0.1045, 0.0028], ["O", 0.7485, 0.909, 0.6067], ["Ti", 0.3012, 0.2951, 0.7141], ["Ti", 0.9242, 0.6146, 0.6585], ["Y", 0.1493, 0.0102, 0.5521], ["O", 0.4999, 0.9717, 0.8043], ["O", 0.294, 0.3605, 0.5986], ["Ti", 0.0108, 0.3666, 0.7116], ["O", 0.0118, 0.3092, 0.5083], ["Ti", 0.3512, 0.0914, 0.7618], ["O", 0.5741, 0.7384, 0.7863], ["Ti", 0.8021, 0.8051, 0.5591], ["Y", 0.3182, 0.9797, 0.6565], ["Y", 0.0667, 0.1835, 0.8141], ["O", 0.7584, 0.8663, 0.5084], ["Ti", 0.3916, 0.8287, 0.9068], ["O", 0.441, 0.2344, 0.7479], ["Ti", 0.4789, 0.0431, 0.5732], ["O", 0.5269, 0.4714, 0.9131], ["O", 0.0046, 0.7786, 0.9355], ["O", 0.0217, 0.2897, 0.9449], ["Ti", 0.1091, 0.9179, 0.7658], ["O", 0.9153, 0.2549, 0.8485], ["O", 0.1319, 0.6188, 0.9752], ["O", 0.6249, 0.661, 0.9839], ["O", 0.6793, 0.3002, 0.6586]]}, "structure_after_r2scan": {"lattice_angstrom": [[11.592, 0.0, 0.0], [0.0, 11.592, 0.0], [0.0, 0.0, 31.677]], "sites_fractional": [["Ge", 0.031, 0.9728, 0.4446], ["Ge", 0.2577, 0.2507, 0.4713], ["Ge", 0.9995, 0.4384, 0.4751], ["Ge", 0.3082, 0.7545, 0.4954], ["Ge", 0.4899, 0.9906, 0.466], ["Ge", 0.7698, 0.2752, 0.4668], ["Ge", 0.4704, 0.4548, 0.4627], ["Ge", 0.7438, 0.7713, 0.4579], ["Ge", 0.1249, 0.3612, 0.4184], ["Sn", 0.3663, 0.1218, 0.4164], ["Ge", 0.1559, 0.8353, 0.4068], ["Sn", 0.3619, 0.6322, 0.4224], ["Ge", 0.6186, 0.3649, 0.4139], ["Sn", 0.8811, 0.1258, 0.4151], ["Ge", 0.6234, 0.8917, 0.4134], ["Sn", 0.8968, 0.6202, 0.4213], ["Ge", 0.007, 0.2543, 0.3659], ["Ge", 0.2419, 0.9943, 0.3649], ["Ge", 0.9987, 0.7507, 0.3642], ["Ge", 0.2407, 0.4967, 0.3703], ["Ge", 0.5003, 0.2448, 0.3665], ["Ge", 0.7473, 0.002, 0.3657], ["Ge", 0.5003, 0.7559, 0.3699], ["Ge", 0.7496, 0.5035, 0.37], ["Ge", 0.125, 0.125, 0.3217], ["Ge", 0.375, 0.375, 0.3217], ["Ge", 0.125, 0.625, 0.3217], ["Ge", 0.375, 0.875, 0.3217], ["Ge", 0.625, 0.125, 0.3217], ["Ge", 0.875, 0.375, 0.3217], ["Ge", 0.625, 0.625, 0.3217], ["Ge", 0.875, 0.875, 0.3217], ["Ge", 0.0041, 0.9959, 0.2775], ["Ge", 0.2459, 0.2541, 0.2775], ["Ge", 0.0041, 0.4959, 0.2775], ["Ge", 0.2459, 0.7541, 0.2775], ["Ge", 0.5041, 0.9959, 0.2775], ["Ge", 0.7459, 0.2541, 0.2775], ["Ge", 0.5041, 0.4959, 0.2775], ["Ge", 0.7459, 0.7541, 0.2775], ["Ge", 0.125, 0.375, 0.2302], ["Sn", 0.375, 0.125, 0.2302], ["Ge", 0.125, 0.875, 0.2302], ["Sn", 0.375, 0.625, 0.2302], ["Ge", 0.625, 0.375, 0.2302], ["Sn", 0.875, 0.125, 0.2302], ["Ge", 0.625, 0.875, 0.2302], ["Sn", 0.875, 0.625, 0.2302], ["Ge", 0.0041, 0.2541, 0.183], ["Ge", 0.2459, 0.9959, 0.183], ["Ge", 0.0041, 0.7541, 0.183], ["Ge", 0.2459, 0.4959, 0.183], ["Ge", 0.5041, 0.2541, 0.183], ["Ge", 0.7459, 0.9959, 0.183], ["Ge", 0.5041, 0.7541, 0.183], ["Ge", 0.7459, 0.4959, 0.183], ["Ge", 0.125, 0.125, 0.1387], ["Ge", 0.375, 0.375, 0.1387], ["Ge", 0.125, 0.625, 0.1387], ["Ge", 0.375, 0.875, 0.1387], ["Ge", 0.625, 0.125, 0.1387], ["Ge", 0.875, 0.375, 0.1387], ["Ge", 0.625, 0.625, 0.1387], ["Ge", 0.875, 0.875, 0.1387], ["Ge", 0.0058, 0.9948, 0.0929], ["Ge", 0.2505, 0.2491, 0.0934], ["Ge", 0.0025, 0.4923, 0.0929], ["Ge", 0.2483, 0.7527, 0.092], ["Ge", 0.5035, 0.9973, 0.0951], ["Ge", 0.7495, 0.2588, 0.0914], ["Ge", 0.5014, 0.4984, 0.0917], ["Ge", 0.7555, 0.7457, 0.0957], ["Ge", 0.1287, 0.3705, 0.0475], ["Sn", 0.3735, 0.1156, 0.0431], ["Ge", 0.1237, 0.8703, 0.0441], ["Sn", 0.3714, 0.6233, 0.0403], ["Ge", 0.6302, 0.3861, 0.0432], ["Sn", 0.8858, 0.1309, 0.0435], ["Ge", 0.6373, 0.8766, 0.055], ["Sn", 0.8883, 0.6306, 0.0425], ["Ge", 0.0481, 0.2276, 0.9961], ["Ge", 0.2313, 0.9947, 0.9935], ["Ge", 0.0332, 0.7346, 0.9913], ["Ge", 0.2176, 0.5033, 0.9959], ["Ge", 0.5375, 0.2251, 0.0043], ["Ge", 0.775, 0.9684, 0.0075], ["Ge", 0.5245, 0.7632, 0.0061], ["Ge", 0.7305, 0.5351, 0.9956], ["O", 0.1998, 0.5709, 0.8523], ["Y", 0.2028, 0.2438, 0.9083], ["O", 0.0379, 0.5153, 0.6941], ["Y", 0.2224, 0.5616, 0.7318], ["O", 0.0371, 0.9987, 0.4968], ["O", 0.198, 0.8135, 0.5273], ["O", 0.4182, 0.9993, 0.8947], ["O", 0.8838, 0.5277, 0.8001], ["O", 0.8439, 0.3817, 0.7129], ["O", 0.9823, 0.2447, 0.6738], ["O", 0.0826, 0.6183, 0.7811], ["Ti", 0.5417, 0.3129, 0.8994], ["Y", 0.1648, 0.4682, 0.6296], ["O", 0.1792, 0.3579, 0.6914], ["O", 0.0607, 0.5477, 0.5046], ["O", 0.6748, 0.5824, 0.8507], ["O", 0.3496, 0.1307, 0.8188], ["O", 0.5075, 0.2227, 0.9469], ["O", 0.7655, 0.0094, 0.7986], ["O", 0.4345, 0.8546, 0.4874], ["Ti", 0.8974, 0.9975, 0.6093], ["Y", 0.6956, 0.2724, 0.5883], ["Y", 0.8423, 0.9693, 0.739], ["Y", 0.3741, 0.3195, 0.8139], ["O", 0.7756, 0.2183, 0.5209], ["O", 0.9332, 0.9523, 0.8933], ["O", 0.1759, 0.3158, 0.8422], ["O", 0.4124, 0.9831, 0.7199], ["Y", 0.1209, 0.9167, 0.8899], ["Ti", 0.8642, 0.8645, 0.93], ["O", 0.5301, 0.796, 0.8768], ["O", 0.4084, 0.679, 0.5324], ["Ti", 0.0709, 0.8818, 0.6659], ["O", 0.4323, 0.3436, 0.674], ["O", 0.3108, 0.1671, 0.66], ["O", 0.871, 0.6603, 0.5416], ["Y", 0.8533, 0.6338, 0.8611], ["Y", 0.6761, 0.8724, 0.8324], ["Y", 0.6578, 0.6771, 0.7103], ["Y", 0.3402, 0.5117, 0.8969], ["O", 0.6111, 0.5188, 0.6738], ["O", 0.3497, 0.3735, 0.489], ["O", 0.9983, 0.5496, 0.6113], ["O", 0.5245, 0.9897, 0.6341], ["O", 0.7982, 0.1216, 0.621], ["O", 0.4554, 0.6943, 0.7114], ["O", 0.9591, 0.4931, 0.8798], ["Y", 0.0665, 0.6653, 0.5556], ["Y", 0.5918, 0.3542, 0.7096], ["Ti", 0.3956, 0.2567, 0.6267], ["Y", 0.3767, 0.4943, 0.5557], ["O", 0.9908, 0.0954, 0.5745], ["Y", 0.06, 0.4574, 0.8242], ["O", 0.0927, 0.827, 0.8208], ["O", 0.1383, 0.0952, 0.874], ["O", 0.2492, 0.4242, 0.9493], ["O", 0.4091, 0.669, 0.9262], ["Ti", 0.6367, 0.5776, 0.6202], ["O", 0.2929, 0.6977, 0.7782], ["O", 0.1587, 0.1291, 0.9745], ["Ti", 0.5772, 0.5802, 0.8063], ["Y", 0.5732, 0.0271, 0.9383], ["O", 0.3104, 0.4097, 0.7548], ["O", 0.2652, 0.9469, 0.7813], ["O", 0.886, 0.3173, 0.5847], ["O", 0.9381, 0.9744, 0.6648], ["O", 0.6789, 0.4604, 0.584], ["O", 0.7652, 0.5082, 0.9422], ["O", 0.0305, 0.3344, 0.7675], ["O", 0.4728, 0.5715, 0.6095], ["O", 0.7293, 0.3136, 0.7842], ["O", 0.0215, 0.7367, 0.6557], ["Ti", 0.5454, 0.7589, 0.5307], ["O", 0.7457, 0.9686, 0.9511], ["Ti", 0.4773, 0.0638, 0.8467], ["O", 0.5152, 0.1972, 0.5919], ["O", 0.846, 0.6324, 0.7245], ["O", 0.7653, 0.7678, 0.8984], ["O", 0.5439, 0.4708, 0.5116], ["O", 0.5378, 0.2278, 0.8439], ["Ti", 0.638, 0.8856, 0.6452], ["O", 0.2167, 0.5673, 0.5753], ["O", 0.2243, 0.1604, 0.5131], ["O", 0.2356, 0.1676, 0.7432], ["Ti", 0.4092, 0.6683, 0.6551], ["O", 0.6989, 0.8727, 0.6994], ["O", 0.1456, 0.9428, 0.6223], ["O", 0.497, 0.8568, 0.9617], ["O", 0.3454, 0.793, 0.6379], ["O", 0.1784, 0.9039, 0.7069], ["O", 0.8327, 0.4189, 0.4789], ["O", 0.4518, 0.5086, 0.8262], ["O", 0.7846, 0.6367, 0.6419], ["Ti", 0.2028, 0.7085, 0.8243], ["O", 0.5823, 0.7387, 0.6456], ["O", 0.7002, 0.2833, 0.8961], ["Y", 0.6029, 0.6408, 0.9141], ["Ti", 0.7977, 0.4365, 0.7644], ["Y", 0.7234, 0.5424, 0.5226], ["Ti", 0.9341, 0.688, 0.7667], ["Y", 0.7362, 0.1775, 0.8344], ["O", 0.9859, 0.8228, 0.7401], ["O", 0.632, 0.6846, 0.4835], ["O", 0.6456, 0.5099, 0.7583], ["O", 0.5159, 0.0685, 0.5136], ["O", 0.6336, 0.0352, 0.8709], ["O", 0.6582, 0.6879, 0.5655], ["O", 0.8393, 0.7549, 0.8061], ["O", 0.2765, 0.7951, 0.8686], ["Y", 0.8732, 0.3525, 0.9089], ["Ti", 0.825, 0.2137, 0.6718], ["O", 0.0246, 0.0335, 0.7705], ["O", 0.2459, 0.9162, 0.9461], ["O", 0.3706, 0.3219, 0.8852], ["O", 0.5463, 0.886, 0.5617], ["O", 0.2779, 0.5777, 0.6682], ["Y", 0.4226, 0.8279, 0.7604], ["Ti", 0.9322, 0.2276, 0.5453], ["O", 0.9492, 0.8637, 0.574], ["O", 0.3398, 0.0257, 0.5811], ["O", 0.7862, 0.1332, 0.7152], ["O", 0.8838, 0.8612, 0.9928], ["O", 0.6296, 0.1048, 0.0], ["O", 0.7574, 0.8993, 0.6059], ["Ti", 0.3088, 0.2874, 0.7137], ["Ti", 0.9335, 0.6083, 0.6584], ["Y", 0.1581, 0.0048, 0.55], ["O", 0.5061, 0.9625, 0.8042], ["O", 0.3059, 0.3551, 0.5984], ["Ti", 0.0166, 0.3574, 0.7111], ["O", 0.0161, 0.3074, 0.5074], ["Ti", 0.3589, 0.0839, 0.7608], ["O", 0.582, 0.7303, 0.7858], ["Ti", 0.8106, 0.7955, 0.5576], ["Y", 0.3276, 0.9723, 0.6551], ["Y", 0.0633, 0.1747, 0.817], ["O", 0.7696, 0.8549, 0.5065], ["Ti", 0.3999, 0.8199, 0.9069], ["O", 0.4476, 0.2274, 0.7479], ["Ti", 0.4877, 0.0358, 0.5713], ["O", 0.5287, 0.4639, 0.9121], ["O", 0.0087, 0.7765, 0.9367], ["O", 0.0216, 0.2874, 0.9454], ["Ti", 0.1169, 0.9121, 0.7658], ["O", 0.9139, 0.2476, 0.8498], ["O", 0.1296, 0.6168, 0.9769], ["O", 0.628, 0.6562, 0.984], ["O", 0.6893, 0.2918, 0.6574]]}, "definitions": "The barrier for holes is the channel's valence edge less the insulator's, and that for electrons is the insulator's conduction edge less the channel's. By our own rule, the glass's valence edge passes over one filled level for every 20 anions, which in oxides usually puts it 0.2 to 0.7 eV under the highest, and with nitrogen can put it further. Its conduction edge passes over up to as many empty levels that are spread over fewer than ten atoms.", "notes_on_the_results": {"caveats": ["The channel has next to no gap in this calculation, and any that the real one has would lower the barrier for electrons."]}, "run_times": ["r²SCAN and HSE06 on the channel's crystal in our DFT code (8 atoms): 55 s on 16 vCPUs (Intel Xeon).", "melt, quench and vibrations of the glass with PET-MAD, 6 runs (99 atoms): 2,020 to 2,360 s each on 4 vCPUs (AMD EPYC).", "r²SCAN relaxation of the glass in our DFT code, 6 runs (99 atoms): 101 to 805 s each on 16 vCPUs (AMD EPYC, Intel Xeon).", "levels of the glass in our DFT code, once with HSE06 and twice with dielectric-dependent PBE0, 6 runs (99 atoms): 215 to 1,195 s each on 16 vCPUs (AMD EPYC, Intel Xeon).", "melt and quench of the insulator on the channel with PET-MAD, 10 runs (236 atoms): 1,114 to 2,217 s each on 16 vCPUs (AMD EPYC).", "r²SCAN relaxation of the stack in our DFT code, 10 runs (236 atoms): 266 to 1,112 s each on 16 vCPUs (AMD EPYC, Intel Xeon)."]}